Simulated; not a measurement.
{"formula": "AgRe2O8", "space_group": "P-1", "property": "band gap", "method": {"name": "HSE06, without phonons or spin–orbit coupling, but for the values that name the coupling", "program": "dft", "known_error": "We have no test on such magnets, and in our tests on 44 magnetic insulators of 3d metals HSE06 missed the measured gap by 0.7 eV on average."}, "notes": ["The least direct gap is taken within one spin.", "HSE06's band edges were sought on its k-mesh, at points where the ground state's bands lie at or near their edges, and where its own levels pointed to a narrower gap. So a place that symmetry doesn't fix is usually taken from those bands, and is only rough.", "That is with the moments along c, and is only an estimate, since a magnet's band edges may be other states in the two methods.", "Coordinates of k are in the reciprocal axes of the conventional cell.", "The remaining notes are on the crystal's structure and ground state.", "r²SCAN+rVV10 can choose the wrong magnetic order, or give one to a crystal that really has none."], "caution": "The crystal's structure or ground state is in some doubt; see the notes after the results.", "structure": {"cell": {"a": 5.206, "b": 5.287, "c": 7.301, "alpha": 93.55, "beta": 91.26, "gamma": 115.86}, "sites": [["Ag", "1a", 0, 0, 0], ["Re", "2i", 0.3276, 0.6652, 0.2631], ["O", "2i", 0.0403, 0.3517, 0.174], ["O", "2i", 0.3042, 0.957, 0.1764], ["O", "2i", 0.3236, 0.6893, 0.4963], ["O", "2i", 0.3551, 0.3325, 0.7996]], "relaxed_in": "r²SCAN+rVV10", "starting_structure": "a calculated one, made by putting other elements into a structure from the Materials Project or the Crystallography Open Database and relaxing it with the learned potential PET-OMat"}, "values": {"band_gap_eV": 2.09, "gap_type": "between opposite spins", "valence_top_at": "zone-boundary point k = (0.5, −0.5, 0.5)", "conduction_bottom_at": "near k = (0.16, 0.08, −0.01)", "least_direct_gap_eV": 2.27, "least_direct_gap_at": "zone-boundary point k = (0.5, 0, −0.5)", "band_gap_with_spin_orbit_eV": 2.08, "sizes_of_the_largest_moments_within_atomic_spheres_μB": {"Ag": 0.56}}, "ground_state": {"method": "r²SCAN+rVV10", "program": "dft", "energy_above_hull_meV_per_atom": 59, "band_gap_eV": 0.78, "band_gap_with_spin_orbit_eV": 0.77, "magnetic_order": "ferromagnetic", "kind_of_order_is_decided_in_this_method": false}, "notes_on_the_results": {"notes": ["The valence top is in the majority spin, and the conduction bottom in the other.", "The gap with spin–orbit coupling is HSE06's, less the 0.01 eV that the coupling takes from the gap in r²SCAN+rVV10 on this structure.", "The remaining notes are on the crystal's structure and ground state.", "The crystal's relaxation began in space group P-3 with 11 atoms in the primitive cell, and didn't keep that symmetry.", "The magnetic order is undecided, since the lowest states are too close to rank with confidence."]}, "run_times": {"this_property": ["HSE06 single point with band energies (11 atoms, 48 k-points, bands at 5 k-points, spin-polarised): 23 s on 16 vCPUs (AMD EPYC)."]}}